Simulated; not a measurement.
{"formula": "PtHg", "space_group": "P4/mmm", "property": "relaxed structure and ground state", "method": {"name": "AM05", "program": "VASP 6.6.1", "in_general": "The crystal is relaxed with density functional theory in VASP, a plane-wave PAW code, using AM05, a GGA functional, with spin. DFT starts from a learned potential's guess (PET-MAD or PET-OMat) where that lies near the starting structure, and from the starting structure too where the guess goes far. A few collinear magnetic orders are tried wherever a moment survives, and the relaxation keeps the starting symmetry unless such an order lowers it. All this is at 0 K, for perfectly ordered crystals, without zero-point energy, spin–orbit coupling, a Hubbard U or long-range dispersion forces. VASP gives the energies, forces and stresses, and our own optimiser moves the atoms and the cell, with the stress corrected for the finite cutoff."}, "structure": {"cell": {"a": 2.974, "c": 3.863}, "sites": [["Pt", "1a", 0, 0, 0], ["Hg", "1d", 0.5, 0.5, 0.5]], "relaxed_in": "AM05", "starting_structure": "a measured one from the Crystallography Open Database", "before_relaxation": {"space_group": "P4/mmm", "cell": {"a": 2.971, "c": 3.825}, "sites": [["Pt", "1a", 0, 0, 0], ["Hg", "1d", 0.5, 0.5, 0.5]]}}, "values": {"volume_Å3_per_atom": 17.09, "density_g_per_cm3": 19.23, "formation_energy_eV_per_atom": -0.023, "band_gap_eV": 0.0, "magnetic_order": "none"}, "measured": ["Measured at an unlisted temperature: a = 2.971 Å and c = 3.825 Å (Monatshefte für Chemie 84, 692, 1953; COD 1523215). The relaxed volume is 1.2% larger."], "notes_on_the_results": {"notes": ["Relaxed PtHg: space group P4/mmm, 2 atoms in the primitive cell, 17.09 Å³ per atom, 19.23 g/cm³", "Neighbours: Pt has 8 Hg at 2.86 Å and 4 Pt at 2.97 Å [cuboctahedron]. Hg has 8 Pt at 2.86 Å and 4 Hg at 2.97 Å [cuboctahedron].", "Formation energy: −0.023 eV per atom, from fcc Pt (space group Fm-3m) and solid Hg (space group R-3m).", "Magnetism: no moments. No lower state came from starting with parallel spins.", "Band gap (AM05): none, so it is a metal. The density of states at the Fermi level, averaged over about 0.1 eV, is 0.25 per eV per atom."]}, "run_times": {"this_calculation": ["VASP, AM05 single point, 3 runs (2 atoms, light settings): from 14 s (1,134 k-points) to 15 s (1,134 k-points, spin-polarised) on 16 vCPUs (AMD EPYC), summing to 44 s.", "The learned potential PET-OMat, finite-difference Hessian to precondition DFT's relaxation, 2 runs (2 atoms): 7 to 10 s each on 4 vCPUs (Intel Xeon).", "VASP, AM05 relaxation, 2 runs (2 atoms, 4 steps): 62 s (1,372 k-points) and 87 s (3,042 k-points) on 16 vCPUs (AMD EPYC).", "VASP, AM05 single point with band energies (2 atoms, 1,280 k-points, bands at 288 k-points): 29 s on 16 vCPUs (AMD EPYC).", "Together these used 60 vCPU-minutes."]}}